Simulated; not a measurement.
{"series": "The residual resistivity of amorphous carbides", "what_changes": "the compound", "about": "These values are gathered from the members' own records, and the series may have further members that aren't given here. A pair of members is compared in the methods that have both. The methods disagree on it if two put it in opposite orders, each by more than any stated margin, and it's otherwise too close to tell if one is within that margin. Signs are counted likewise. A percentage is null where the mean size is within the margin. Agreement between methods doesn't show that they're right.", "quantities": [{"quantity": "the residual resistivity, in µΩ·cm", "methods_and_checks": ["The Kubo–Greenwood formula on plane-wave DFT in VASP, with our own extrapolation from an added scattering rate η to none, in three glasses of about 140 atoms that a learned potential quenched, with their atoms at rest after relaxations by a learned potential and then PBEsol. The cells' scatter leaves a value unsure by several per cent or more, in all the methods alike, so close members' order is unsure. We haven't tested the size of the glass's cell, or the speed of its quench. This method missed its lab check on glasses. r²SCAN (or PBEsol, for one with moments) was off by a factor of 1.5 on average, where our limit for passing is 1.35, against the measured resistivities of 14 amorphous alloys of transition metals with Si, Al or N. It was too low for 12 of them, and sevenfold too low for the richest in Si. It also put two of Ti with Si in the wrong order, among three pairs that differ only in composition. All were of two elements, only one had N, and none had Cu, Ru, Rh, Ir, B, C, O or two transition metals."], "members": [{"member": "TaC", "note": "Up to 30 of a cell's light atoms ended within 1.6 Å of another, and so are bonded to each other. A glass began to crystallise in its first quench, and was cooled again faster.", "r²SCAN": 220.0, "PBEsol": 210.0, "LDA": 209.0}, {"member": "TiC", "note": "Up to 46 of a cell's light atoms ended within 1.6 Å of another, and so are bonded to each other. A relaxation stopped early, with forces of up to 0.20 eV/Å and pressures of up to 0.2 GPa.", "r²SCAN": 245.0, "PBEsol": 231.0, "LDA": 230.0}, {"member": "WC", "note": "Up to 34 of a cell's light atoms ended within 1.6 Å of another, and so are bonded to each other.", "r²SCAN": 195.0, "PBEsol": 188.0, "LDA": 187.0}], "agreement": {"margin": 10.0, "all methods": {"on_each_member's_sign": {"agree": 3, "disagree": 0}, "on_each_pair's_order": {"agree": 3, "disagree": 0}}, "PBEsol against r²SCAN": {"on_each_member's_sign": {"agree": 3, "disagree": 0}, "on_each_pair's_order": {"agree": 3, "disagree": 0}, "mean_difference": -10.3, "mean_absolute_difference_as_percent_of_the_mean_size": 4.7, "mean_absolute_difference_in_changes_between_members_as_percent_of_their_mean_size": 14.0}, "LDA against r²SCAN": {"on_each_member's_sign": {"agree": 3, "disagree": 0}, "on_each_pair's_order": {"agree": 3, "disagree": 0}, "mean_difference": -11.3, "mean_absolute_difference_as_percent_of_the_mean_size": 5.2, "mean_absolute_difference_in_changes_between_members_as_percent_of_their_mean_size": 14.0}}}]}